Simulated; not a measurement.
{"formula": "YbMgTl2", "space_group": "Fm-3m", "property": "optical response and colour of a metal", "method": {"name": "r²SCAN", "program": "dft", "known_error": "In our tests on 21 metals, its reflectance near 633 nm missed the measured one by 4 percentage points in the median, but by 19 to 28 in copper, TiN and AuAl₂, and in an earlier test by 38 in VN."}, "notes": ["The spectrum is that of independent particles, without local fields or spin–orbit coupling. The free electrons' damping isn't calculated, but taken as 0.1 eV. The transitions between bands are smeared by 0.1 eV, and their lifetimes, which would smooth peaks and dips, are left out.", "A reflectance is a flat surface's at normal incidence, and the colour is that of its mirror reflection in daylight. They and ε are means over polarisations. The film is free-standing and has that mean ε, and the sunlight is AM1.5G. The sphere is far smaller than the wavelength, and a value for a range is a mean over photon energy. The dip is the lowest clear local minimum from 390 to 750 nm, and its place is only rough.", "Correlation, which makes the electrons of a narrow f band heavier, is left out, so the real plasma energies are probably lower. r²SCAN misplaces the f levels of Yb, so the transitions from or to them are unreliable.", "The lowest plasmon is taken as the first energy at which ε₁ rises through zero with an ε₂ under 2, or under 5 if that zero is sharp. The strongest peak of energy loss can lie far higher. Over 8 eV ε₁ often grazes zero, so the plasmon can be many eV wide, and another zero could have counted. Its energy hasn't been tested against measurement.", "The remaining notes are on the crystal's structure and ground state.", "r²SCAN binds trivalent Yb too weakly, by about 0.6 eV for each Yb atom beyond its usual error, and divalent YbCl₂ by 0.4, in our tests against measurement. It also puts Yb's filled 4f levels too high, which narrows the gap of a compound of divalent Yb or closes it."], "structure": {"cell": {"a": 7.385}, "sites": [["Yb", "4a", 0, 0, 0], ["Mg", "4b", 0.5, 0.5, 0.5], ["Tl", "8c", 0.25, 0.25, 0.25]], "relaxed_in": "r²SCAN", "starting_structure": "a calculated one from the Alexandria database"}, "values": {"unscreened_plasma_energy_of_free_electrons_eV": 4.46, "lowest_plasmon_eV": 10.95, "interband_onset_eV": null, "reflectance_percent": {"450 nm": 53, "550 nm": 77, "633 nm": 82, "650 nm": 82}, "permittivity_at_633_nm": {"ε1": -20, "ε2": 11}, "dip_in_reflectance": {"wavelength_nm": 430, "reflectance_percent": 43}, "interband_ε2": {"0.5 eV": 119, "0.75 eV": 121, "1 eV": 87, "1.25 eV": 39, "1.5 eV": 22, "2 eV": 10, "3 eV": 13, "5 eV": 3.3}, "plasmonic_quality_−ε1/ε2_at_633_nm": 1.8, "colour_CIELAB": {"L*": 90, "a*": -3, "b*": 19, "C*": 20}, "sunlight_absorbed_by_an_opaque_piece_percent": 22, "daylight_through_a_10_nm_film_percent": 35, "absorption_of_a_small_sphere_in_water_um2_per_um3": {"400 to 700 nm": 21, "700 to 1350 nm": 1.9}, "mean_interband_ε2_from_800_to_2500_nm": 76}, "ground_state": {"method": "r²SCAN", "program": "dft", "energy_above_hull_meV_per_atom": 0, "magnetic_order": "none"}, "notes_on_the_results": {"notes": ["With the transitions between bands, the lowest plasmon lies at 10.95 eV, where the mean ε₁ rises through zero and ε₂, with the free electrons' part, is 0.44.", "Up to 8 eV, the mean ε₂ of the transitions between bands has a local peak of 13 at 3.1 eV. It is already over 1 at 0.3 eV, the lowest energy that is looked at, so no onset is given. A clear window, in which it stays under 1 just above the plasmon, is looked for only where the plasmon lies under 5 eV.", "Between 0.5 and 5 eV, a small sphere of it in water absorbs with its most prominent peak at 2.76 eV, where its cross-section for each volume is 41 μm² per μm³ and ε is −4.0 + 7.2i. By 5 eV that cross-section has risen further, to 131. The sphere's plasmon needs ε₁ near −3.5 and a small ε₂.", "The remaining notes are on the crystal's structure and ground state.", "Spin–orbit coupling takes the ground state's density of states at the Fermi level from 0.29 to 0.40 per eV per atom."]}, "run_times": {"this_property": ["r²SCAN single point with independent-particle optics (4 atoms, 9×9×9 k-mesh, 65 bands, k·p interpolation between the k-points): 46 s on 4 vCPUs (Intel Xeon)."]}}